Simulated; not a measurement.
{"formula": "MgMn2Te4", "space_group": "Fd-3m", "property": "relaxed structure and formation energy", "method": {"name": "r²SCAN+rVV10", "program": "dft"}, "notes": ["A learned potential took the relaxation's first steps, and DFT finished it. No distortion of lower symmetry was looked for, except any that an order of spins or orbitals brings, so the crystal may be unstable against one.", "The values with spin–orbit coupling rest on a further run, with no atom moved and the spins started along c. All the others leave it out.", "The hull is built from a list of measured and predicted phases of these elements, in the same method. Most of those were relaxed by a learned potential and then loosely by DFT, which in a few left the potential's cell as it was.", "In our tests the cohesive energies of 22 transition metals missed by 0.4 eV per atom on average, and a compound carries its elements' errors in proportion.", "The states at the Fermi level are averaged over about 0.1 eV.", "The formation energy is relative to hcp Mg, antiferromagnetic δ-Mn (lower in r²SCAN+rVV10 than its usual form) and trigonal Te.", "Our list of phases has no other structure of this formula, so none was compared.", "r²SCAN+rVV10 can give a metal moments that are too large, or that the real one lacks, and can choose the wrong order."], "caution": "Some of these results are doubtful; see the notes after them.", "values": {"formation_energy_eV_per_atom": -0.565, "energy_above_hull_meV_per_atom": 67, "cohesive_energy_eV_per_atom": 3.24, "band_gap_eV": 0.0, "states_at_fermi_level_per_eV_per_atom": 0.4, "unenhanced_sommerfeld_coefficient_mJ_per_K2_per_mol_of_atoms": 0.95, "density_g_per_cm3": 5.34, "volume_Å3_per_atom": 28.61, "magnetic_order": "ferromagnetic", "kind_of_order_is_decided_in_this_method": true, "net_moment_μB_per_formula_unit": 8.0, "formation_energy_with_spin_orbit_eV_per_atom": -0.56, "band_gap_with_spin_orbit_eV": 0.0, "states_at_fermi_level_with_spin_orbit_per_eV_per_atom": 0.41, "dimensions_of_bonding": 3, "is_polar": false, "nearest_neighbours_Å": {"Mg–Te": 2.75, "Mn–Te": 2.81}, "neighbours": {"Mg": "4 Te at 2.75 Å [MgTe₄ tetrahedron]", "Mn": "6 Te at 2.81 Å [MnTe₆ octahedron, angles 85 to 95°]", "Te": "1 Mg at 2.75 Å and 3 Mn at 2.81 Å"}, "lowest_mixture_of_other_formulas": [{"formula": "MnTe2", "space_group": "P-3m1", "share_of_atoms": 0.429, "formation_energy_eV_per_atom": -0.41, "structure_is_by_analogy": true}, {"formula": "MnTe", "space_group": "P4/nmm", "share_of_atoms": 0.286, "formation_energy_eV_per_atom": -0.568, "structure_is_from": "our own calculations"}, {"formula": "MgTe", "space_group": "P6_3mc", "share_of_atoms": 0.286, "formation_energy_eV_per_atom": -1.029, "structure_is_from": "the Materials Project"}], "energy_above_that_mixture_meV_per_atom": 67}, "structure": {"origin_choice": 2, "cell": {"a": 11.702}, "sites": [["Mg", "8a", 0.125, 0.125, 0.125], ["Mn", "16d", 0.5, 0.5, 0.5], ["Te", "32e", 0.2607, 0.2607, 0.2607]], "relaxed_in": "r²SCAN+rVV10", "before_relaxation": {"source": "a calculated one from the Open Quantum Materials Database", "space_group": "Fd-3m", "origin_choice": 2, "cell": {"a": 11.704}, "sites": [["Mg", "8a", 0.125, 0.125, 0.125], ["Mn", "16d", 0.5, 0.5, 0.5], ["Te", "32e", 0.2617, 0.2617, 0.2617]]}}, "notes_on_the_results": {"notes": ["Through its 4 Te, Mg shares corners with 12 Mn. Through its 6 Te, Mn shares edges with 6 Mn, and corners with 6 Mg.", "The MnTe₂ in the mixture lies 5 meV per atom below a measured form, which is in space group Pa-3 (COD 1011352).", "The MnTe in the mixture lies 12 meV per atom below its usual form, which is in space group P6_3/mmc (COD 1537607).", "The relaxed crystal is itself among the listed phases, one built by analogy with a form of ZnMn₂Te₄.", "The Mn ions lie on a symmetry axis and, by a rough count from the net moment, may have their d level partly filled, and no run started from a Jahn–Teller distortion that alternates from ion to ion. So r²SCAN+rVV10 could have missed a gap that needs such a distortion, or an order of the orbitals or charges."], "on_the_method": {"known_error": "On compounds with a large volume per atom in our tests, it missed measured formation enthalpies by 0.06 eV per atom and volumes by 1.7% on average. Its competing phases and elements may have used any of our builds. Put on one zero, their energies agreed within 0.13 meV per atom in nine of ten, but about one magnetic run in fifty ended in another state."}}, "run_times": {"relaxation_and_ground_state": ["The learned potential PET-OMat, first guess at the structure, which DFT may not use (14 atoms): 12 s on 4 vCPUs (AMD EPYC).", "r²SCAN+rVV10 single point, 3 runs (14 atoms, spin-polarised): from 10 s (3×3×3 k-mesh) to 16 s (5×5×5 k-mesh, light settings) on 4 vCPUs (AMD EPYC), summing to 41 s.", "r²SCAN+rVV10 single point, 6 runs (spin-polarised): from 8 s (14 atoms, 6×6×6 k-mesh) to 35 s (28 atoms, 108 k-points) on 16 vCPUs (AMD EPYC), summing to 1.8 min.", "r²SCAN+rVV10 relaxation, 2 runs (spin-polarised, 5 steps): 13 s (14 atoms, 5×5×5 k-mesh) and 37 s (28 atoms, 49 k-points) on 16 vCPUs (AMD EPYC).", "r²SCAN+rVV10 single point with band energies, 2 runs (14 atoms, 6×6×6 k-mesh, spin-polarised): 8 s (bands at 2 k-points) and 17 s (bands at 29 k-points) on 16 vCPUs (AMD EPYC).", "r²SCAN+rVV10 single point with density of states (14 atoms, 4×4×4 k-mesh, 8×8×8 k-mesh for the density of states, spin-polarised): 13 s on 16 vCPUs (AMD EPYC).", "r²SCAN+rVV10+SOC single point with density of states (14 atoms, 4×4×4 k-mesh, 8×8×8 k-mesh for the density of states): 52 s on 16 vCPUs (AMD EPYC).", "Together these used 70 vCPU-minutes."]}}